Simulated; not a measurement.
{"formula": "Zr4RhCd", "space_group": "P4/mmm", "property": "electric field gradients and quadrupole couplings", "method": {"name": "r²SCAN", "program": "dft", "known_error": "In our tests on 74 crystals, 83 quadrupole couplings of various elements lay typically 10% from the measured ones, and within 25% four times in five, though small ones can be far off."}, "notes": ["The gradients are for atoms at rest. Vzz is the tensor's principal value of largest size. A coupling is the size of eQVzz/h, for the isotope's tabulated quadrupole moment Q (Stone, IAEA, INDC(NDS)-0833, 2021). A site's number counts its element's sites in the structure's order."], "caution": "Some of these results are doubtful; see the notes after them.", "structure": {"cell": {"a": 3.317, "c": 11.425}, "sites": [["Zr", "2g", 0, 0, 0.3224], ["Zr", "2h", 0.5, 0.5, 0.142], ["Rh", "1a", 0, 0, 0], ["Cd", "1d", 0.5, 0.5, 0.5]], "relaxed_in": "r²SCAN", "starting_structure": "a calculated one from the Open Quantum Materials Database"}, "values": {"sites": {"Zr1": {"Vzz_1e21_V_per_m2": 4.52, "asymmetry": 0.0, "Vzz_axis": "along c", "isotope": "91Zr", "quadrupole_coupling_size_MHz": 19.3, "highest_NQR_line_MHz": 5.78}, "Zr2": {"Vzz_1e21_V_per_m2": 1.03, "asymmetry": 0.0, "Vzz_axis": "along c", "isotope": "91Zr", "quadrupole_coupling_size_MHz": 4.37, "highest_NQR_line_MHz": 1.31}, "Rh": {"Vzz_1e21_V_per_m2": -4.92, "asymmetry": 0.0}, "Cd": {"Vzz_1e21_V_per_m2": -3.95, "asymmetry": 0.0}}}, "ground_state": {"method": "r²SCAN", "program": "dft", "energy_above_hull_meV_per_atom": 0, "magnetic_order": "none"}, "notes_on_the_results": {"notes": ["At Rh and Cd, a coarser mesh of k-points may change the gradient by up to a quarter, or by 0.04 × 10²¹ V/m² where it is small."]}, "run_times": {"this_property": ["r²SCAN single point with electric field gradients (6 atoms, 3,240 k-points): 14 s on 16 vCPUs (Intel Xeon).", "r²SCAN single point with electric field gradients (6 atoms, 1,536 k-points): 27 s on 4 vCPUs (Intel Xeon).", "Together these used 5.5 vCPU-minutes."]}}